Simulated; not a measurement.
{"formula": "SrIn2O4", "space_group": "Pnma", "property": "lattice thermal conductivity", "of": {"temperature_K": 600}, "method": {"name": "the phonons' Boltzmann equation with three-phonon, four-phonon and isotope scattering, and wave-like tunnelling between branches, on forces from r²SCAN", "program": "The DFT code, phono3py 4.13 and FourPhonon 1.3, with our own scripts for the force constants", "known_error": "In our test of r²SCAN near 300 K on 7 crystals with such strongly damped phonons, it was typically a factor of 1.4 from the measured value, and mostly too low."}, "notes": ["The conductivity is a mean over directions, for the perfect lattice as it is at 0 K, whether or not that survives to this temperature.", "The force constants were fitted to the forces in 50 randomly displaced supercells, with Born charges found by perturbation theory with r²SCAN.", "The strongest bonds set the cubic forces' share, which says little of a loosely held atom.", "The carriers' medians are weighted by the heat that each mode carries, and that of the free path needn't be the product of the other two. These medians follow whichever modes still carry the heat, so more scattering can raise them.", "Branches are counted from the lowest at each wavevector.", "The phonons' mesh has 195 wavevectors, and a listed mode's share of the heat is that of all its equivalent wavevectors together. The modes nearest Γ also stand for the longer waves that the mesh misses, so their shares, and those of the lowest frequencies, depend on the mesh.", "Tunnelling between branches is in the conductivity, and is left out of the shares of the heat and of the medians. Tunnelling isn't calculated again for any figure in grains, with one isotope or without four-phonon scattering.", "The grains' walls are taken to scatter every phonon.", "Wavevectors q are in the reciprocal axes of the conventional cell.", "The remaining notes are on the crystal's structure and ground state.", "The gap in r²SCAN is typically 20 to 30% too narrow, by our tests."], "caution": "Some of these results are doubtful; see the notes after them.", "values": {"conductivity_W_per_m_K": 3.5, "conductivity_by_axis_W_per_m_K": {"a": 2.9, "b": 5.0, "c": 2.8}, "isotopically_pure_conductivity_W_per_m_K": 3.5, "conductivity_in_100_nm_grains_W_per_m_K": 2.9, "lattice_thermal_diffusivity_mm2_per_s": 1.2, "isochoric_heat_capacity_MJ_per_m3_K": 2.96, "heat_carriers": {"median_free_path_nm": 15, "median_speed_km_per_s": 2.9, "median_lifetime_ps": 4.4, "percent_of_heat_capacity_that_carries_half_the_heat": 0.94}, "frequency_below_which_heat_is_carried_cm-1": {"50%": 73, "90%": 169}, "percent_of_heat_by_frequency_cm-1": {"0 to 25": 5, "25 to 50": 23, "50 to 75": 25, "75 to 100": 13, "100 to 125": 9, "125 to 150": 8, "150 to 175": 8, "175 to 200": 3, "200 to 225": 2, "over 225": 4}, "percent_of_heat_by_branch": {"1": 15, "2": 21, "3": 14, "4": 4, "5": 8, "6": 2, "7 to 84": 36}, "modes_that_carry_the_most_heat": [{"branch": 3, "at": "q = (0, 1/13, 0)", "equivalent_wavevectors": 2, "frequency_cm-1": 50, "speed_km_per_s": 6.3, "lifetime_ps": 18, "percent_of_heat": 4.9}, {"branch": 3, "at": "q = (1/5, 1/13, 0)", "equivalent_wavevectors": 4, "frequency_cm-1": 60, "speed_km_per_s": 5.7, "lifetime_ps": 8.5, "percent_of_heat": 3.1}, {"branch": 3, "at": "q = (1/5, 0, 0)", "equivalent_wavevectors": 2, "frequency_cm-1": 39, "speed_km_per_s": 5.6, "lifetime_ps": 16, "percent_of_heat": 2.8}, {"branch": 2, "at": "q = (1/5, 1/13, 1/3)", "equivalent_wavevectors": 8, "frequency_cm-1": 48, "speed_km_per_s": 3.3, "lifetime_ps": 11, "percent_of_heat": 2.6}, {"branch": 2, "at": "q = (0, 1/13, 1/3)", "equivalent_wavevectors": 4, "frequency_cm-1": 42, "speed_km_per_s": 3.2, "lifetime_ps": 19, "percent_of_heat": 2.6}, {"branch": 5, "at": "q = (0, 1/13, 1/3)", "equivalent_wavevectors": 4, "frequency_cm-1": 74, "speed_km_per_s": 5.5, "lifetime_ps": 5.2, "percent_of_heat": 2.1}, {"branch": 2, "at": "q = (1/5, 1/13, 0)", "equivalent_wavevectors": 4, "frequency_cm-1": 36, "speed_km_per_s": 3.4, "lifetime_ps": 16, "percent_of_heat": 2.0}, {"branch": 2, "at": "q = (1/5, 0, 0)", "equivalent_wavevectors": 2, "frequency_cm-1": 22, "speed_km_per_s": 3.2, "lifetime_ps": 35, "percent_of_heat": 1.9}], "heat_capacity_weighted_anharmonic_linewidth_percent_of_frequency": 4.7, "cubic_forces_at_classical_thermal_displacements_percent_of_harmonic": 23, "four_phonon_percent_of_heat_carrying_phonons_scattering": 8, "tunnelling_percent_of_conductivity": 17}, "structure": {"cell": {"a": 9.85, "b": 3.276, "c": 11.531}, "sites": [["Sr", "4c", 0.2442, 0.25, 0.1526], ["In", "4c", 0.0695, 0.25, 0.3887], ["In", "4c", 0.0812, 0.25, 0.8939], ["O", "4c", 0.0805, 0.25, 0.5745], ["O", "4c", 0.2933, 0.25, 0.8334], ["O", "4c", 0.3792, 0.25, 0.5211], ["O", "4c", 0.4773, 0.25, 0.2828]], "relaxed_in": "r²SCAN", "starting_structure": "a measured one from the Crystallography Open Database"}, "ground_state": {"method": "r²SCAN", "program": "dft", "energy_above_hull_meV_per_atom": 0, "magnetic_order": "none"}, "notes_on_the_results": {"notes": ["The conductivity would be 8% higher without four-phonon scattering, and 1% lower in the relaxation-time approximation.", "Our own correction for the longest sound waves, which phono3py's mesh samples poorly, gives 12% of the conductivity.", "At 600 K its phonons are strongly damped. Heat then also shifts their frequencies, which is left out, and can change the value by a third or more.", "A separate calculation of its harmonic spectrum, by frozen waves, found no imaginary mode at its own wavevectors."]}, "run_times": {"this_property": ["Drawing of randomly displaced supercells: 3 s on 4 vCPUs (AMD EPYC).", "r²SCAN single point, 54 runs: from 8 s (140 atoms, 1 k-point) to 44 s (140 atoms, 2×2×2 k-mesh) on 16 vCPUs (AMD EPYC), summing to 14 min.", "r²SCAN DFPT permittivity and Born charges with their ground state (28 atoms, 48 k-points, 48-point k-mesh for the density and further k-points of its own for the field's response): 88 s on 16 vCPUs (AMD EPYC).", "phono3py and FourPhonon, phonon Boltzmann transport with three-phonon scattering and randomly sampled four-phonon processes, after a fit of force constants to given forces (28 atoms, 195 three-phonon q-points): 6.3 min on 16 vCPUs (AMD EPYC).", "Together these used 5.8 vCPU-hours."]}}